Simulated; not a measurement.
{"formula": "V2Ni9Rh", "space_group": "P4/mmm", "property": "magnetic ground state among collinear orders", "method": {"name": "r²SCAN", "program": "dft", "known_error": "On metals of V to Ni other than oxides and halides in our tests, it told rightly whether a magnet has a net moment or is an antiferromagnet in 82 of 96, made strong magnets' net moments 14% too large on average, and gave moments to 13 of 22 that have no magnetic order. Its competing phases and elements may have used any of our builds. Put on one zero, their energies agreed within 0.13 meV per atom in nine of ten, but about one magnetic run in fifty ended in another state."}, "notes": ["The moments are spins alone, and a site's is that within a sphere whose radius is about 0.4 of its atom's shortest bond.", "A label such as Ni1 counts that element's sites, in the structure's order.", "Plain r²SCAN's moments in the antiferromagnetic metals that we tested were about right where the measured ones are large, but 1 to 2 μB too high where those are about 2 μB or less. Plain r²SCAN also gives moments, small or large, to many metals that have no magnetic order."], "caution": "Some of these results are doubtful; see the notes after them.", "structure": {"cell": {"a": 3.547, "c": 10.536}, "sites": [["V", "2g", 0, 0, 0.3297], ["Ni", "1c", 0.5, 0.5, 0], ["Ni", "2e", 0, 0.5, 0.5], ["Ni", "2h", 0.5, 0.5, 0.3375], ["Ni", "4i", 0, 0.5, 0.1758], ["Rh", "1a", 0, 0, 0]], "relaxed_in": "r²SCAN", "starting_structure": "a calculated one from the Alexandria database"}, "values": {"magnetic_order": "antiferromagnetic", "kind_of_order_is_decided_in_this_method": false, "net_moment_μB_per_formula_unit": 0.0, "site_moments_μB": {"Ni1": [0.46, -0.46]}, "list_of_orders": [{"order": "the ground state's order (spins opposed in half of the Ni1–Ni1 pairs at 3.55 Å)", "energy_meV_per_magnetic_atom": -14.7}, {"order": "no moments", "energy_meV_per_magnetic_atom": -1.7}, {"order": "spins opposed in all of the Rh–V pairs at 3.48 Å and none of the Ni1–Ni1 pairs at 3.55 Å (0.2 μB on V, 0.3 μB on Ni and 0.3 μB on Rh)", "energy_meV_per_magnetic_atom": 0}]}, "ground_state": {"method": "r²SCAN", "program": "dft", "energy_above_hull_meV_per_atom": 76}, "notes_on_the_results": {"notes": ["By their coarse meshes of k-points, the list's energies can be several meV off.", "The magnetic order is undecided, since the lowest states are too close to rank with confidence. The values are for one of them. Spins are opposed in half of the Ni1–Ni1 pairs at 3.55 Å and in all at 5.02 Å. The spins form alternating (101) layers, 3.4 Å apart. DFT often gives a metal weak moments that the real one lacks, so this one's may not be real.", "This is the lowest state found from 20 collinear starts. The list's distances and energies, per magnetic atom, are from rougher runs with fewer k-points, on the structure relaxed from parallel spins. With the two compared states relaxed and with the full k-points, this state lies 4.0 meV per magnetic atom below the state without moments. Some spins of a parallel start turned over by themselves, so there is no relaxed parallel state to compare with. The list leaves out further states, from −0.5 up. The atoms that count as magnetic here are 1/9 of the Ni."]}}